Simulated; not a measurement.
{"formula": "La5AgSe8", "space_group": "I-4", "property": "piezoelectric response", "method": {"name": "r²SCAN+rVV10, from the Berry phases and stresses of strained cells, the Born charges and the vibrations at Γ, at 0 K, with the response to a field in r²SCAN", "program": "dft", "known_error": "In our tests of r²SCAN on three crystals like wurtzite, d₃₃ was 2 to 20% from the measured one, and a soft crystal's coefficients, or those whose electrons' and atoms' parts largely cancel, can be much further off."}, "notes": ["The coefficients are the independent ones of one domain, in Voigt's notation, with x along a and y in the plane of a and b. e is for a held strain, and d for a free crystal. Both change sign in the inverted crystal.", "The remaining notes are on the crystal's structure and ground state.", "r²SCAN+rVV10 puts Cu's and Ag's filled d levels too high, so such a compound's gap is typically 0.6 to 1.1 eV too narrow, and can close."], "caution": "Some of these results are doubtful; see the notes after them.", "values": {"largest_longitudinal_e_C_per_m2": null, "largest_longitudinal_d_pC_per_N": null, "largest_shear_d_pC_per_N": null, "size_of_hydrostatic_d_pC_per_N": null, "largest_longitudinal_g_mV_m_per_N": null, "largest_thickness_coupling_k2_percent": null, "largest_shear_thickness_coupling_k2_percent": null, "largest_clamped_film_e31f_C_per_m2": null, "largest_harvesting_figure_GPa": null, "e_C_per_m2": null, "d_pC_per_N": null}, "structure": {"cell": {"a": 8.982, "c": 9.111}, "sites": [["Ag", "2a", 0, 0, 0], ["La", "2c", 0, 0.5, 0.25], ["La", "8g", 0.1303, 0.251, 0.6317], ["Se", "8g", 0.0684, 0.3176, 0.955], ["Se", "8g", 0.0777, 0.1806, 0.3138]], "relaxed_in": "r²SCAN+rVV10", "starting_structure": "a calculated one from the Materials Project"}, "ground_state": {"method": "r²SCAN+rVV10", "program": "dft", "energy_above_hull_meV_per_atom": 16, "magnetic_order": "none"}, "notes_on_the_results": {"notes": ["The numbers that follow are only as calculated, and are too unsure to count as results. A small error in the forces would change the coefficients e by more than a quarter, mostly through the vibration at 11 cm⁻¹. That vibration's kinetic energy is 91% Ag.", "Piezoelectric stress coefficients, with x along a and y in the plane of a and b: e₁₄ = −0.22, e₁₅ = 0.17, e₃₁ = −0.88 and e₃₆ = −0.61 C/m². Strain coefficients, for a free crystal, as calculated but too unsure to count: d₁₄ = −8.5, d₁₅ = 6.6, d₃₁ = −15.2 and d₃₆ = −32.4 pC/N.", "Elastic constants, with the atoms free and no field: C₁₁ = 111, C₁₂ = 43.9, C₁₃ = 39.7, C₃₃ = 121, C₄₄ = 26.2, C₆₆ = 22.8 and C₁₆ = −4.3 GPa.", "The longitudinal e is largest in size along (x, y, z) = (0.70, 0.43, 0.58), at −0.45 C/m². Of that, −0.15 comes from the electrons with the atoms held, and −0.30 from the atoms' shifts, to which the vibration at 11 cm⁻¹ (91% Ag, by kinetic energy) gives −0.29.", "The coupling k² of a plate's longitudinal thickness vibration is too unsure to count as a result, since a strain or a vibration is so soft that a small error in its stiffness would change it by more than a quarter. A shear thickness vibration's k² is too unsure to count as a result, since a small error in the forces would change it by more than a quarter.", "A clamped film's transverse coefficient e₃₁,f is too unsure to count as a result, since a small error in the forces would change it by more than a quarter.", "The strain coefficients d are too unsure to count one by one, since together they would change by more than a quarter with C₁₁, C₂₂, … C₆₆ each 1 GPa stiffer and the vibrations stiffer by their likely error. Most of that change comes from the vibrations, the lowest of which is at 11 cm⁻¹. So stiffened, the largest longitudinal d would be 6.6 pC/N and the largest shear coefficient would be 21.0 pC/N. A plate's largest voltage coefficient g is less sensitive, and is 37.4 mV m/N in size, with the field along (x, y, z) = (0.71, 0.50, 0.49). The crystal isn't polar, so an equal pressure on all sides gives no polarisation.", "Those oversensitive figures came out as follows: the longitudinal k² 0.8%, the shear k² 3.9%, e₃₁,f 1.16 C/m², e₃₁,f²/ε 4.1 GPa, the largest longitudinal d 10.1 pC/N and the largest shear coefficient 44.5 pC/N.", "The lowest vibration at Γ, at 11 cm⁻¹, is too near zero to tell whether the crystal would distort."]}, "run_times": {"this_property": ["r²SCAN+rVV10 finite-difference Γ-point phonons with their ground state (14 atoms, 45 k-points): 4.2 min on 16 vCPUs (AMD EPYC).", "r²SCAN DFPT permittivity and Born charges with their ground state (14 atoms, 45 k-points, further k-points of its own for the field's response): 28 s on 16 vCPUs (AMD EPYC).", "r²SCAN+rVV10 single point with Berry-phase polarisation, 4 runs (14 atoms, 5×5×5 k-mesh): 3.0 to 5.6 min each on 4 vCPUs (Intel Xeon), summing to 18 min.", "r²SCAN+rVV10 single point with Berry-phase polarisation (14 atoms, 5×5×5 k-mesh): 12 s on one H100 GPU.", "Together these used 2.4 vCPU-hours and 12 s of an H100."]}}